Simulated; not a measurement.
{"title": "Si₂H₆(g) → Si₂H₅* + H*, at the two atoms of one dimer (bare Ge and bare Ge) on otherwise H-covered Ge(001)-2×1", "sort": "dissociative adsorption", "process": "epitaxy on Ge from the vapour, or its doping, pretreatment or contamination", "equation": "Si₂H₆(g) → Si₂H₅* + H*", "surface": "H-covered Ge(001)-2×1: rows of dimers, eight to a cell. Each dangling bond bears H, except at the reacting site. The site is the two atoms of one dimer (Ge and Ge), which are bare. What it costs to uncover a site isn't counted. In the equation, * marks a group on the surface.", "molecules": ["disilane"], "series": [{"series": "dissociative adsorption, as the crystal changes (reaction: Si₂H₆(g) → Si₂H₅* + H*; face: (001)-2×1; cover of the other sites: H; site: the two atoms of one dimer)", "what_changes": "the crystal", "here": "Ge, at the two atoms of one dimer (bare Ge and bare Ge)"}, {"series": "dissociative adsorption, as the reaction changes (crystal: Ge; face: (001)-2×1; cover of the other sites: H; at the two atoms of one dimer (bare Ge and bare Ge))", "what_changes": "the reaction", "here": "Si₂H₆(g) → Si₂H₅* + H*"}, {"series": "dissociative adsorption, as the cover of the other sites changes (reaction: Si₂H₆(g) → Si₂H₅* + H*; crystal: Ge; face: (001)-2×1; at the two atoms of one dimer (bare Ge and bare Ge))", "what_changes": "the cover of the other sites", "here": "H"}, {"series": "dissociative adsorption, as the face changes (reaction: Si₂H₆(g) → Si₂H₅* + H*; crystal: Ge; cover of the other sites: H)", "what_changes": "the face", "here": "(001)-2×1, at the two atoms of one dimer (bare Ge and bare Ge)"}, {"series": "dissociative adsorption, as the site's atoms change (reaction: Si₂H₆(g) → Si₂H₅* + H*; crystal: Ge; face: (001)-2×1; cover of the other sites: H; site: the two atoms of one dimer)", "what_changes": "the site's atoms", "here": "at the two atoms of one dimer (bare Ge and bare Ge)"}], "method": {"slab": "The slab has 7 atomic layers, and was built at the bulk's r²SCAN+rVV10 lattice constants. Its lowest two layers are held, as is the underside's ending of H. The top's reconstruction and cover were chosen, and weren't tested against others. For this record DFT relaxed all but the 64 held atoms of the slab's 158 (Ge₁₁₂H₄₆), in a periodic cell of 16.00 by 16.00 Å at 90° (2.56 nm²) that is 27.5 Å high.", "dft": "Plane-wave PAW DFT in our DFT code, with a cutoff of 510 eV (around which the plane waves fade out), the single k-point (0.25, 0.25), Gaussian smearing of 0.02 eV and a dipole correction. Each gas is one molecule in a box, at the same cutoff. Structures were converged on r²SCAN+rVV10's own forces, to 0.03 eV/Å unless a doubt says otherwise, by our optimiser, in which a learned potential only chooses the next point. Each energy is then a single point with a search for lower electronic states, magnetic ones included. The values in HSE06-D3(BJ), rev-vdW-DF2 and RPBE are such single points on r²SCAN+rVV10's structures, and not those methods' own minima or saddles. RPBE has no dispersion term, so can put a state that dispersion binds, as it does a large adsorbed molecule, far too high.", "search": "Paths were searched with the potential PET-MAD (PET-MAD-S 1.6, learned from r²SCAN without spin), with D3(BJ) added. From 2 choices of reacting atoms it relaxed 110 poses with the bonds half made, tried to climb from 20 of them to saddles, and drove the bonds from 10 other starts, and found 8 paths, repeats included. 3 of the lowest paths were then tried in DFT. The record gives one that runs downhill from the gas if there is one, and otherwise the lowest, preferring those without side reactions. Each saddle has a negative curvature in DFT, and was followed down on both sides. A lower path, or another reaction altogether, may exist. Any barrier between the gas and the path's start wasn't searched for in DFT.", "clusters": "A value “on a cluster” is the slab's in HSE06-D3(BJ), plus the named method's less HSE06-D3(BJ)'s on H18Ge9Si2, which is cut from each structure around the reacting atoms, with H on its 12 cut bonds. A gas is its own cluster. Those runs are our DFT code's, all-electron and scalar-relativistic, with the functionals in x2c-TZVPPall with added diffuse functions, and with no counterpoise correction. Whatever the cluster leaves out, such as most of a molecule's binding by dispersion, stays the hybrid's. As a test of the cut, the change from r²SCAN+rVV10 to HSE06-D3(BJ) in the barrier differs by 0.08 eV between cluster and slab, or 16% of that value.", "zero_point_terms": "They are harmonic, from the vibrations of 14 atoms at and around the reacting bonds, with all the others held. Each is for r²SCAN+rVV10's own states, and needn't suit a method whose value is between others.", "warnings": "The optimiser's points go through the program's interface for dynamics, which can warn of a trajectory's energy whenever the search jumps to an unrelated structure. A real change of electronic state at a given structure shows against its single point, and is then listed as a doubt."}, "known_errors": ["This sort of step missed our check against measurements. Against 3 measured activation energies of hydrides' and HCl's sticking on Si(001) and Ge(001), with zero-point terms added and the lowest of our mechanisms for each, r²SCAN+rVV10 was off by 0.33 eV on average (98% of their mean size), and too low in each. On the same structures the error was 0.26 eV (77%) in HSE06-D3(BJ), 0.21 eV (62%) in rev-vdW-DF2, 0.19 eV (57%) in RPBE. An apparent activation energy of sticking is only a rough measure of the saddle's energy from the gas.", "In 94 random steps of this kind, a second search with two to four times the tries found a path more than 0.1 eV lower, or one with no barrier, in 6, where barriers averaged 1.0 eV. Six slower ones hadn't ended, and neither search can find a mechanism that wasn't among its routes.", "On our structures, mostly of non-metals, VASP's single points repeated 133 of r²SCAN+rVV10's barriers to 0.008 eV on average (1% of their mean size), and 159 reaction energies to 0.012 eV (1%). A finer k-mesh moved such values by under 0.01 eV on average (under 1%), and by 0.17 eV at most.", "Energies are electronic ones, extrapolated to no smearing, with no zero-point, thermal or entropy terms and no spin–orbit coupling. They hold for this slab and coverage, and the slab's size wasn't varied for this case."], "reacting_bonds": {"site_and_mechanism": "Si₂H₅ goes to a surface Ge atom and H to the other", "bonds_to_form": ["Si160–Ge11", "H161–Ge12"], "bonds_to_break": ["Si160–H161"]}, "outcome": "One saddle was found on the path.", "values": [{"quantity": "barrier", "definition": "The energy of the saddle less that of the adsorbed complex. The path itself starts 0.06 eV above the latter, and no barrier between those two was calculated.", "eV": {"r²SCAN+rVV10": 0.47, "HSE06-D3(BJ)": 0.56, "rev-vdW-DF2": 0.61, "RPBE": 0.4, "ωB97M-V on a cluster": 0.72}, "agreement": "The slab's 3 methods with dispersion span 0.14 eV, or 30% of r²SCAN+rVV10's value.", "zero_point_term_to_add_eV": {"r²SCAN+rVV10": -0.03}}, {"quantity": "saddle's energy from the gas", "definition": "The energy of the saddle less that of the reactants apart. It's negative where the saddle lies below the gas's level.", "eV": {"r²SCAN+rVV10": -0.01, "HSE06-D3(BJ)": -0.11, "rev-vdW-DF2": 0.16, "RPBE": 0.67, "ωB97M-V on a cluster": 0.11}, "agreement": "The slab's 3 methods with dispersion disagree on the sign, and span 0.27 eV.", "zero_point_term_to_add_eV": {"r²SCAN+rVV10": -0.01}}, {"quantity": "reverse barrier", "definition": "The energy of the saddle less that of the path's end.", "eV": {"r²SCAN+rVV10": 1.78, "HSE06-D3(BJ)": 1.84, "rev-vdW-DF2": 1.56, "RPBE": 1.57, "ωB97M-V on a cluster": 2.01}, "agreement": "The slab's 3 methods with dispersion span 0.28 eV, or 16% of r²SCAN+rVV10's value.", "zero_point_term_to_add_eV": {"r²SCAN+rVV10": -0.05}}, {"quantity": "largest rise", "definition": "Each method's own largest rise from one state to a later one, between the reactants and the products, among the states that it calculated. In r²SCAN+rVV10 it's from the adsorbed complex to the saddle.", "eV": {"r²SCAN+rVV10": 0.47, "HSE06-D3(BJ)": 0.56, "rev-vdW-DF2": 0.61, "RPBE": 0.67, "ωB97M-V on a cluster": 0.72}, "agreement": "The slab's 3 methods with dispersion span 0.14 eV, or 30% of r²SCAN+rVV10's value.", "zero_point_term_to_add_eV": {"r²SCAN+rVV10": -0.03}}, {"quantity": "adsorption energy", "definition": "The energy of the adsorbed complex less that of the reactants apart. It's negative where the gas binds, before it reacts. Only places near the reacting sites were searched.", "eV": {"r²SCAN+rVV10": -0.48, "HSE06-D3(BJ)": -0.67, "rev-vdW-DF2": -0.44, "RPBE": 0.27, "ωB97M-V on a cluster": -0.62}, "agreement": "The slab's 3 methods with dispersion agree on the sign, and span 0.23 eV, or 48% of r²SCAN+rVV10's value. RPBE, without dispersion, has the opposite sign to r²SCAN+rVV10.", "zero_point_term_to_add_eV": {"r²SCAN+rVV10": 0.02}}, {"quantity": "reaction energy", "definition": "The energy of the path's end less that of the reactants apart. It's negative where the step releases energy. The product is the minimum in which this path ends, and may not be the lowest.", "eV": {"r²SCAN+rVV10": -1.8, "HSE06-D3(BJ)": -1.95, "rev-vdW-DF2": -1.4, "RPBE": -0.89, "ωB97M-V on a cluster": -1.91}, "agreement": "The slab's 3 methods with dispersion agree on the sign, and span 0.55 eV, or 31% of r²SCAN+rVV10's value. RPBE, without dispersion, has the same sign as r²SCAN+rVV10.", "zero_point_term_to_add_eV": {"r²SCAN+rVV10": 0.03}}, {"quantity": "reaction energy to the lowest product found", "definition": "The same equation's energy, to the lowest product of a separate search over sites and conformers, which a learned potential proposed and DFT relaxed. No path to that product was calculated. This case's series take this value. Its route or site, before it relaxed: Si₂H₅ goes to a surface Ge atom and H to the other. In it Ge11 is bonded to Si160, Ge27, Ge23 and Ge12; Ge12 is bonded to H161, Ge28, Ge24 and Ge11; Si160 is bonded to H163, H162, Si159 and Ge11; H161 is bonded to Ge12. It's the lower of the two in r²SCAN+rVV10, but in RPBE the product of the plain reaction energy lies lower.", "eV": {"r²SCAN+rVV10": -1.86, "HSE06-D3(BJ)": -2.04, "rev-vdW-DF2": -1.47, "RPBE": -0.85}, "agreement": "The slab's 3 methods with dispersion agree on the sign, and span 0.57 eV, or 31% of r²SCAN+rVV10's value. RPBE, without dispersion, has the same sign as r²SCAN+rVV10."}], "rate_constants": {"about": "log₁₀ of rates in s⁻¹ over one saddle at one site, by harmonic transition-state theory. Each takes its method's energies, and r²SCAN+rVV10's quantum vibrations of the atoms that the zero-point terms cover, with those under 50 cm⁻¹ raised to that. The spread is that of the methods with dispersion. It isn't the whole error, since tunnelling, other paths, anharmonic motion and the other atoms' entropy are left out. None is given where a barrier is too low for the theory, or from a molecule that the method binds by under 3kT. They haven't been checked against measurements, and aren't rates of growth or etching.", "tables": [{"of": "From the gas over the saddle. It's for a free site and an ideal gas at 1 Torr, and holds while adsorbed molecules mostly desorb again. None is given where they would mostly fill the site.", "rates": [{"celsius": 300, "log10_per_second": {"r²SCAN+rVV10": 1.4, "HSE06-D3(BJ)": 2.2, "rev-vdW-DF2": -0.1, "RPBE": -4.6, "ωB97M-V on a cluster": 0.4}, "spread_in_decades": 2.3}, {"celsius": 400, "log10_per_second": {"r²SCAN+rVV10": 1.5, "HSE06-D3(BJ)": 2.2, "rev-vdW-DF2": 0.2, "RPBE": -3.7, "ωB97M-V on a cluster": 0.6}, "spread_in_decades": 2.0}, {"celsius": 500, "log10_per_second": {"r²SCAN+rVV10": 1.5, "HSE06-D3(BJ)": 2.1, "rev-vdW-DF2": 0.4, "RPBE": -2.9, "ωB97M-V on a cluster": 0.8}, "spread_in_decades": 1.7}]}, {"of": "From the adsorbed complex over the saddle. The molecule can desorb instead, so this doesn't rank gases by how readily they react.", "rates": [{"celsius": 300, "log10_per_second": {"r²SCAN+rVV10": 8.2, "HSE06-D3(BJ)": 7.4, "rev-vdW-DF2": 7.0, "RPBE": null, "ωB97M-V on a cluster": 6.0}, "spread_in_decades": 2.2}, {"celsius": 400, "log10_per_second": {"r²SCAN+rVV10": 8.8, "HSE06-D3(BJ)": 8.1, "rev-vdW-DF2": 7.7, "RPBE": null, "ωB97M-V on a cluster": 6.9}, "spread_in_decades": 1.9}, {"celsius": 500, "log10_per_second": {"r²SCAN+rVV10": 9.2, "HSE06-D3(BJ)": 8.6, "rev-vdW-DF2": 8.3, "RPBE": null, "ωB97M-V on a cluster": 7.5}, "spread_in_decades": 1.7}]}, {"of": "Backwards from the path's end over the saddle.", "rates": [{"celsius": 300, "log10_per_second": {"r²SCAN+rVV10": -2.5, "HSE06-D3(BJ)": -3.0, "rev-vdW-DF2": -0.6, "RPBE": -0.6, "ωB97M-V on a cluster": -4.5}, "spread_in_decades": 3.9}, {"celsius": 400, "log10_per_second": {"r²SCAN+rVV10": -0.2, "HSE06-D3(BJ)": -0.7, "rev-vdW-DF2": 1.4, "RPBE": 1.4, "ωB97M-V on a cluster": -1.9}, "spread_in_decades": 3.3}, {"celsius": 500, "log10_per_second": {"r²SCAN+rVV10": 1.5, "HSE06-D3(BJ)": 1.1, "rev-vdW-DF2": 2.9, "RPBE": 2.9, "ωB97M-V on a cluster": 0.0}, "spread_in_decades": 2.9}]}]}, "notes": ["HSE06-D3(BJ)'s values, and those on a cluster that build on them, are less sure, since the program warned of the adsorbed complex (dispersion reference change)."], "states": {"about": "All of these are r²SCAN+rVV10's, unless a key names another method. An atom's number is its place in the cell, and a bonded neighbour is any atom within about 1.3 times the sum of the covalent radii, which at a saddle can be a mere contact. Energies count from the surface before the step, with any arriving gas far away. An imaginary wavenumber is from DFT's curvature along a direction that the optimiser's model gave, so its size is a lower limit. Stiff vibrations are the harmonic ones above 1300 cm⁻¹, of the atoms around the reacting bonds alone. Bader's charges are left out where their basins were doubtful, and on a slab with covalent bonds between like atoms, where their signs can mislead. Löwdin's are on another scale, and are too positive by the electrons that their orbitals miss, as their mean shows. A slab's gap and edges are those of the whole thin slab at its k-points, surface states and underside included, so they aren't the material's own. Those points omit Γ, so they can overstate even the slab's gap, and serve only to compare states. Where a molecule has no bound empty level, its LUMO is a state of its box. The dipole is the whole cell's, and is positive where its positive end is on top.", "in_order": [{"state": "the surface before the step", "is": "a minimum", "bonded_neighbours_Å": {"Ge11": "Ge23 2.43, Ge27 2.44, Ge12 2.50", "Ge12": "Ge11 2.50, Ge28 2.52, Ge24 2.52"}, "loewdin_charges_e": {"Ge11": 0.21, "Ge12": -0.1, "mean of all atoms": 0.03}, "gap_eV": {"r²SCAN+rVV10": 1.12, "HSE06-D3(BJ)": 1.5}, "band_edges_from_the_vacuum_eV": {"r²SCAN+rVV10": {"highest_filled": -5.08, "lowest_empty": -3.97}, "HSE06-D3(BJ)": {"highest_filled": -5.24, "lowest_empty": -3.74}}, "dipole_e_Å": 0.15}, {"state": "the arriving gas", "is": "a molecule of Si₂H₆", "lengths_Å": {"Si160–H161": 1.48}, "stiff_vibrations_per_cm": [2209, 2214, 2215, 2216, 2224, 2225], "bonded_neighbours_Å": {"Si160": "H163 1.48, H162 1.48, H161 1.48, Si159 2.34", "H161": "Si160 1.48"}, "loewdin_charges_e": {"Si160": 0.4, "H161": -0.07, "mean of all atoms": 0.05}, "homo_lumo_gap_eV": {"r²SCAN+rVV10": 7.19, "HSE06-D3(BJ)": 7.45}}, {"state": "the adsorbed complex", "is": "a minimum off the path, the lowest that was found with the gas whole, which may lie at another site", "energy_eV": -0.48, "lengths_Å": {"Si160–H161": 1.48, "H163–Ge11": 1.99, "Si160–Ge11": 3.29}, "stiff_vibrations_per_cm": [1893, 2213, 2218, 2227, 2233, 2237], "bonded_neighbours_Å": {"Ge11": "Ge27 2.45, Ge23 2.46, Ge12 2.54", "Si160": "H161 1.48, H162 1.48, H163 1.53, Si159 2.34", "H161": "Si160 1.48", "H163": "Si160 1.53"}, "loewdin_charges_e": {"Ge11": 0.2, "Si160": 0.46, "H161": -0.06, "H163": -0.08, "mean of all atoms": 0.03}, "gap_eV": {"r²SCAN+rVV10": 1.42, "HSE06-D3(BJ)": 1.81}, "dipole_e_Å": 0.4}, {"state": "the path's start", "is": "a minimum", "energy_eV": -0.42, "lengths_Å": {"Si160–Ge11": 3.7, "H161–Ge12": 1.94, "Si160–H161": 1.54}}, {"state": "the saddle", "is": "a saddle", "energy_eV": -0.01, "lengths_Å": {"Si160–Ge11": 2.83, "H161–Ge12": 1.68, "Si160–H161": 1.74}, "angles_deg": {"H161–Si160–Ge11": 78, "Si160–H161–Ge12": 123}, "imaginary_wavenumber_per_cm": 196, "stiff_vibrations_per_cm": [1540, 2099, 2172, 2205, 2216, 2227], "bonded_neighbours_Å": {"Ge11": "Ge27 2.48, Ge23 2.49, Ge12 2.51, Si160 2.83", "Ge12": "H161 1.68, Ge28 2.45, Ge24 2.45, Ge11 2.51", "Si160": "H162 1.48, H163 1.50, H161 1.74, Si159 2.33, Ge11 2.83", "H161": "Ge12 1.68, Si160 1.74"}, "loewdin_charges_e": {"Ge11": -0.15, "Ge12": 0.15, "Si160": 0.44, "H161": -0.05, "mean of all atoms": 0.03}, "gap_eV": {"r²SCAN+rVV10": 1.52, "HSE06-D3(BJ)": 1.89}, "dipole_e_Å": 0.24}, {"state": "the path's end", "is": "a minimum", "energy_eV": -1.8, "lengths_Å": {"Si160–Ge11": 2.38, "H161–Ge12": 1.54, "Si160–H161": 3.53}, "stiff_vibrations_per_cm": [2042, 2177, 2189, 2204, 2212, 2221], "bonded_neighbours_Å": {"Ge11": "Si160 2.38, Ge23 2.46, Ge27 2.46, Ge12 2.50", "Ge12": "H161 1.54, Ge28 2.44, Ge24 2.44, Ge11 2.50", "Si160": "H162 1.49, H163 1.49, Si159 2.33, Ge11 2.38", "H161": "Ge12 1.54"}, "loewdin_charges_e": {"Ge11": -0.02, "Ge12": 0.09, "Si160": 0.28, "H161": -0.02, "mean of all atoms": 0.03}, "gap_eV": {"r²SCAN+rVV10": 1.78, "HSE06-D3(BJ)": 2.17}, "dipole_e_Å": 0.21}]}, "structures": {"about": "Positions in Å of the reacting groups and the atoms that hold them, with the vacuum along +z. The slab is periodic in its plane, so two bonded atoms may be printed a cell apart. The minima and saddles are r²SCAN+rVV10's.", "the path's start": "Ge11 8.52 8.00 15.73; Ge12 10.97 8.00 15.04; Ge23 8.11 6.10 14.13; Ge24 11.89 5.95 14.06; Ge27 8.12 9.90 14.13; Ge28 11.89 10.04 14.05; Si159 9.90 6.80 18.99; Si160 11.33 8.43 18.10; H161 11.88 7.91 16.75; H162 10.71 9.74 17.82; H163 12.59 8.62 18.87; H164 8.61 7.41 19.38; H165 9.70 5.71 18.00; H166 10.56 6.24 20.20", "the saddle": "Ge11 8.62 8.01 15.56; Ge12 11.09 8.00 15.10; Ge23 8.10 6.05 14.11; Ge24 11.90 5.94 14.05; Ge27 8.10 9.95 14.10; Ge28 11.90 10.06 14.06; Si159 8.40 7.22 18.95; Si160 10.13 8.39 17.93; H161 11.37 7.98 16.77; H162 9.92 9.84 17.74; H163 11.34 8.26 18.81; H164 7.15 7.95 18.64; H165 8.32 5.86 18.37; H166 8.56 7.08 20.43", "the path's end": "Ge11 8.78 7.99 15.37; Ge12 11.28 8.00 15.29; Ge23 8.13 6.01 14.08; Ge24 11.89 5.99 14.06; Ge27 8.12 9.99 14.10; Ge28 11.89 10.01 14.06; Si159 6.23 7.52 18.43; Si160 8.42 7.85 17.72; H161 11.81 8.00 16.74; H162 8.98 9.08 18.34; H163 9.26 6.70 18.17; H164 5.45 8.77 18.24; H165 5.60 6.43 17.64; H166 6.20 7.15 19.86"}, "run_times": ["relaxations with the learned potential PET-MAD and D3(BJ) (158 atoms): 27 s on 8 vCPUs (Intel Xeon).", "search for the step's paths with the learned potential PET-MAD and D3(BJ) (166 atoms): 3,813 s on 16 vCPUs (AMD EPYC).", "r²SCAN+rVV10 relaxation in our DFT code, with the learned potential PET-MAD choosing the steps, 7 runs (158 to 166 atoms): 108 to 340 s each on 16 vCPUs (AMD EPYC).", "r²SCAN+rVV10 single point in our DFT code, with a search for lower electronic states, 10 runs (158 to 166 atoms): 246 to 807 s each on 16 vCPUs (AMD EPYC, AMD EPYC 9755, Intel Xeon Platinum 8488C).", "r²SCAN+rVV10 relaxation of a molecule in our DFT code, with the learned potential PET-MAD choosing the steps (8 atoms): 16 s on 8 vCPUs (AMD EPYC).", "r²SCAN+rVV10 single point of a molecule in our DFT code, with a search for lower electronic states (8 atoms): 25 s on 8 vCPUs (AMD EPYC).", "r²SCAN+rVV10 search for saddles and their ends in our DFT code, with the learned potential PET-MAD choosing the steps (166 atoms): 3,644 s on 16 vCPUs (AMD EPYC).", "search for the lowest product with the learned potential PET-MAD and D3(BJ) (166 atoms): 346 s on 16 vCPUs (Intel Xeon).", "rev-vdW-DF2 single point in our DFT code, with a search for lower electronic states, 2 runs (158 to 166 atoms): 143 to 180 s each on 16 vCPUs (AMD EPYC).", "RPBE single point in our DFT code, with a search for lower electronic states, 2 runs (158 to 166 atoms): 138 to 309 s each on 16 vCPUs (AMD EPYC).", "HSE06-D3(BJ) single point in our DFT code, with a search for lower electronic states (166 atoms): 42 s on one H100.", "ωB97M-V single point in our DFT code, with a search for lower electronic states (166 atoms): 127 s on one H100.", "rev-vdW-DF2 single point of a molecule in our DFT code, with a search for lower electronic states (8 atoms): 11 s on 8 vCPUs (AMD EPYC).", "RPBE single point of a molecule in our DFT code, with a search for lower electronic states (8 atoms): 6 s on 8 vCPUs (AMD EPYC).", "HSE06-D3(BJ) single point of a molecule in our DFT code, with a search for lower electronic states (8 atoms): 13 s on 8 vCPUs (AMD EPYC).", "HSE06-D3(BJ) single point in our DFT code, with a search for lower electronic states (158 atoms): 40 s on one H200.", "rev-vdW-DF2 single points on 3 structures in our DFT code, with a search for lower electronic states (166 atoms): 856 s on 16 vCPUs (AMD EPYC).", "RPBE single points on 3 structures in our DFT code, with a search for lower electronic states (166 atoms): 622 s on 16 vCPUs (AMD EPYC).", "HSE06-D3(BJ) single points on 3 structures in our DFT code, with a search for lower electronic states (166 atoms): 133 s on one H200.", "r²SCAN+rVV10 force constants by finite differences in our DFT code, 4 runs (158 to 166 atoms): 803 to 3,745 s each on 16 vCPUs (AMD EPYC).", "r²SCAN+rVV10 force constants by finite differences in our DFT code (8 atoms): 80 s on 8 vCPUs (AMD EPYC).", "single points of a molecule or a capped cluster in HSE06-D3(BJ), ωB97M-V, r²SCAN+rVV10, in a triple-zeta basis, in our DFT code, 2 runs (8 to 21 atoms): 5 to 26 s each on 8 vCPUs (AMD EPYC).", "single points of a molecule or a capped cluster in HSE06-D3(BJ), ωB97M-V, r²SCAN+rVV10, in a triple-zeta basis, in our DFT code, 3 runs (29 atoms): 50 to 76 s each on 16 vCPUs (AMD EPYC, Intel Xeon)."]}